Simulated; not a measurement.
{"formula": "C6H4BF3O2", "space_group": "P2_1/c", "property": "orbital make-up of the electronic states", "method": {"name": "r²SCAN+rVV10, with Löwdin's projections of the states", "program": "our DFT code", "known_error": "In our tests on 61 crystals, our DFT code and VASP agreed within 0.05 eV on a centre and 1 point on a share nine times in ten, but another choice of orbitals often changes a share by 10 to 60% of itself, and typically moves a centre by 0.1 eV, or by 0.3 for an early metal's d and 0.7 for a metal's p."}, "notes": ["Our DFT code projects the states on free atoms' orbitals, made orthogonal by Löwdin's method, and our own script averages over energy, so counts and shares are approximate.", "A shell's centre is the mean energy of the middle 80% of its filled states, over all its element's atoms, and its marks are the means around their 10% and 90% points. Its count includes its share of the bonds, so a formally empty shell has one too.", "What a shell has below the lowest energy that is counted, as in the 2s bands of N, O and F, is left out, so its count can be short.", "Energies are from the valence-band top, and states are counted down to −12 eV. A shell may have gaps between its marks, so its centre is a mean and needn't be a level. Weight in a distant band can pull a mark far out, and the centre too.", "The shares of the highest filled and the lowest empty state are means over any states that are degenerate with them. Those within 0.3 eV can differ, since a flatter band nearby can outweigh that state.", "The rest of the states lies in shells that aren't named, such as most elements' outer s, or in no orbital, as between the atoms.", "The remaining notes are on the crystal's structure and ground state.", "In a crystal of molecules, the gap in r²SCAN+rVV10 was typically 35 to 45% narrower than by G₀W₀ in our tests."], "values": {"filled_shells": {"C 2p": {"electrons_per_atom": 2.6, "centre_eV": -4.68, "lower_mark_eV": -9.3, "upper_mark_eV": -0.3}, "H 1s": {"electrons_per_atom": 0.5, "centre_eV": -6.31, "lower_mark_eV": -9.0, "upper_mark_eV": -3.4}, "B 2p": {"electrons_per_atom": 1.3, "centre_eV": -5.0, "lower_mark_eV": -8.1, "upper_mark_eV": -2.7}, "O 2p": {"electrons_per_atom": 4.9, "centre_eV": -4.19, "lower_mark_eV": -8.2, "upper_mark_eV": -1.8}, "F 2p": {"electrons_per_atom": 5.3, "centre_eV": -5.56, "lower_mark_eV": -9.1, "upper_mark_eV": -2.7}}, "shares_within_0.3_eV_of_the_valence_band_top_percent": {"C 2p": 83, "F 2p": 14, "O 2p": 2, "the rest": 1}, "shares_within_0.3_eV_of_the_conduction_band_bottom_percent": {"C 2p": 72, "B 2p": 13, "O 2p": 5, "F 2p": 5, "the rest": 4}, "shares_of_the_highest_filled_state_percent": {"C 2p": 83, "F 2p": 15, "O 2p": 1, "the rest": 1}, "shares_of_the_lowest_empty_state_percent": {"C 2p": 71, "B 2p": 14, "O 2p": 6, "F 2p": 5, "the rest": 4}}, "structure": {"cell": {"a": 4.973, "b": 5.206, "c": 24.063, "beta": 102.03}, "sites": [["C", "4e", 0.0213, 0.0405, 0.1535], ["C", "4e", 0.0841, 0.2349, 0.1932], ["C", "4e", 0.1443, 0.495, 0.6069], ["C", "4e", 0.2858, 0.0939, 0.6855], ["C", "4e", 0.3474, 0.1863, 0.1041], ["C", "4e", 0.4231, 0.1124, 0.6414], ["H", "4e", -0.0181, 0.2503, 0.2285], ["H", "4e", 0.2039, 0.031, 0.4736], ["H", "4e", 0.4246, 0.7686, 0.0372], ["H", "4e", 0.4179, 0.4792, 0.864], ["B", "4e", 0.063, 0.7129, 0.5615], ["O", "4e", 0.1871, 0.1709, 0.4456], ["O", "4e", 0.235, 0.7099, 0.0269], ["F", "4e", 0.1714, 0.1287, 0.8381], ["F", "4e", 0.3532, 0.5983, 0.223], ["F", "4e", 0.4846, 0.1671, 0.0614]], "relaxed_in": "r²SCAN+rVV10", "starting_structure": "a measured one from the Crystallography Open Database"}, "ground_state": {"method": "r²SCAN+rVV10", "program": "our DFT code", "energy_above_hull_meV_per_atom": 353, "magnetic_order": "none"}, "notes_on_the_results": {"notes": ["The remaining notes are on the crystal's structure and ground state.", "Its volume ends 6% smaller than in the measured structure from which it began. The calculation leaves out thermal and zero-point expansion."]}, "run_times": {"this_property": ["Our DFT code, r²SCAN+rVV10 single point with density of states (64 atoms, 75 k-points, 363-point k-mesh for the density of states): 3.8 min on 16 vCPUs (Intel Xeon)."]}}